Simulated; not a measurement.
{"material": "amorphous Hf₀.₇Sn₀.₃O₂ on 4H-SiC", "family": "amorphous insulators on GaN and silicon carbide", "design": {"channel": "4H-SiC", "host": "Hf", "guest": "Sn", "share": 0.3, "nitrogen": 0}, "what": "one periodic stack of amorphous Hf₀.₇Sn₀.₃O₂ and 4H-SiC(0001), with two interfaces", "formula": "Hf23Sn10C120H24O78Si120", "method": "Quenched from the melt with the learned potential PET-MAD, and partly relaxed in r²SCAN with the channel's inner planes held. The barriers use this stack's line-up, HSE06 edges for the channel, and dielectric-dependent PBE0 edges for the vibrating glass. The channel is two mirrored halves, whose backs are capped with hydrogen and face each other across a gap.", "check_against_measurements": {"summary": "Barriers for holes were compared with 18 photoemission values from three groups, mostly of simple oxides on GaN. A change of insulator within one group's values was 0.63 eV off, against 1.03 eV for predicting no change, but among the metal oxides alone it was hardly better than predicting no change. Barriers for electrons failed the same check (1.6 eV off, no better than no change), and oxynitrides, the interface's own dipole and the other properties are unchecked.", "properties": {"barrier for holes": {"bar": "missed, with an error in a change of 0.63 eV, where 0.5 was allowed and predicting no change gives 1.03", "least_change_taken_as_resolved": "0.65 eV"}}, "failed": {"barrier for electrons": "an error in a change of 1.63 eV, against a bar of 0.50 and 1.60 for predicting no change"}}, "known_limit": "Against 12 measured cases on GaN and SiC, ten of this method's conduction edges were within about 0.8 eV, as often high as low. MgO's was about 3 eV too low, and that of an oxide of Al and Ti 1.5 eV too high. So a change in the barrier for electrons between insulators was no better than predicting none.", "caveats": ["By our own rule, a cell is partly crystallised if its cations' strongest Bragg peak is over half a perfect crystal's. Glassy ones have 0.15 to 0.4 of it, and some lie between.", "The hybrid's gaps of these glasses can miss those of real films by about 2 eV either way. Silica's is 9.9 eV against a measured 8.9 (Afanas'ev and Stesmans, 2000), and MgO's barriers on GaN are 2.3 eV for holes and 0.1 for electrons, against a measured 1.2 and 2.8 (Supardan and colleagues, 2019)."], "against_photoemission": "This very pair wasn't compared. In the check's HfO₂ on 4H-SiC, the insulator's conduction edge over the channel's valence edge is 0.23 eV above one group's measured value, and the barrier for holes is 0.57 eV above one group's measured value. This design may miss by another amount.", "quench_ps": 13.8, "partly_crystallised": false, "strongest_bragg_peak_of_the_cations": 0.255, "barriers_ev": {"electrons": -0.258, "holes": 2.091}, "r2scan_gap_at_one_k_point_ev": 1.178, "largest_force_left_ev_angstrom": 0.599, "structure_from_learned_potential": {"lattice_angstrom": [[9.228, 5.328, 0.0], [-9.228, 5.328, 0.0], [0.0, 0.0, 44.053]], "sites_fractional": [["Si", 0.0033, 0.5025, 0.6229], ["Si", 0.1667, 0.8362, 0.6224], ["Si", 0.0026, 0.0011, 0.6218], ["Si", 0.1681, 0.3349, 0.6229], ["Si", 0.3386, 0.6664, 0.6233], ["Si", 0.3368, 0.1686, 0.6224], ["Si", 0.5016, 0.4969, 0.624], ["Si", 0.6687, 0.8355, 0.6226], ["Si", 0.4994, 0.9977, 0.6207], ["Si", 0.6689, 0.335, 0.6207], ["Si", 0.8378, 0.6707, 0.6238], ["Si", 0.8369, 0.1665, 0.6216], ["C", 0.1713, 0.6696, 0.6089], ["C", 0.334, 0.0012, 0.6073], ["C", 0.1692, 0.1688, 0.6081], ["C", 0.336, 0.4995, 0.6085], ["C", 0.5012, 0.8324, 0.6072], ["C", 0.5008, 0.3339, 0.6071], ["C", 0.6674, 0.6657, 0.6092], ["C", 0.8358, 0.9994, 0.6071], ["C", 0.6681, 0.1657, 0.6077], ["C", 0.8375, 0.5037, 0.608], ["C", 0.0016, 0.8349, 0.6073], ["C", 0.0029, 0.336, 0.6076], ["Si", 0.1677, 0.6673, 0.5657], ["Si", 0.3331, 0.0002, 0.5649], ["Si", 0.1671, 0.1672, 0.5654], ["Si", 0.3339, 0.4999, 0.5656], ["Si", 0.4999, 0.8327, 0.565], ["Si", 0.4996, 0.3337, 0.565], ["Si", 0.6666, 0.6661, 0.566], ["Si", 0.8337, 0.9996, 0.565], ["Si", 0.6669, 0.1663, 0.565], ["Si", 0.8344, 0.5012, 0.5654], ["Si", 0.9999, 0.8334, 0.565], ["Si", 0.0007, 0.334, 0.5652], ["C", 0.1667, 0.5, 0.5508], ["C", 0.3333, 0.8333, 0.5508], ["C", 0.1667, 1.0, 0.5508], ["C", 0.3333, 0.3333, 0.5508], ["C", 0.5, 0.6667, 0.5508], ["C", 0.5, 0.1667, 0.5508], ["C", 0.6667, 0.5, 0.5508], ["C", 0.8333, 0.8333, 0.5508], ["C", 0.6667, 1.0, 0.5508], ["C", 0.8333, 0.3333, 0.5508], ["C", 0.0, 0.6667, 0.5508], ["C", 0.0, 0.1667, 0.5508], ["Si", 0.1667, 0.5, 0.5078], ["Si", 0.3333, 0.8333, 0.5078], ["Si", 0.1667, 1.0, 0.5078], ["Si", 0.3333, 0.3333, 0.5078], ["Si", 0.5, 0.6667, 0.5078], ["Si", 0.5, 0.1667, 0.5078], ["Si", 0.6667, 0.5, 0.5078], ["Si", 0.8333, 0.8333, 0.5078], ["Si", 0.6667, 1.0, 0.5078], ["Si", 0.8333, 0.3333, 0.5078], ["Si", 0.0, 0.6667, 0.5078], ["Si", 0.0, 0.1667, 0.5078], ["C", 0.1667, 0.6667, 0.4935], ["C", 0.3333, 0.0, 0.4935], ["C", 0.1667, 0.1667, 0.4935], ["C", 0.3333, 0.5, 0.4935], ["C", 0.5, 0.8333, 0.4935], ["C", 0.5, 0.3333, 0.4935], ["C", 0.6667, 0.6667, 0.4935], ["C", 0.8333, 0.0, 0.4935], ["C", 0.6667, 0.1667, 0.4935], ["C", 0.8333, 0.5, 0.4935], ["C", 0.0, 0.8333, 0.4935], ["C", 0.0, 0.3333, 0.4935], ["Si", 0.1667, 0.6667, 0.4506], ["Si", 0.3333, 0.0, 0.4506], ["Si", 0.1667, 0.1667, 0.4506], ["Si", 0.3333, 0.5, 0.4506], ["Si", 0.5, 0.8333, 0.4506], ["Si", 0.5, 0.3333, 0.4506], ["Si", 0.6667, 0.6667, 0.4506], ["Si", 0.8333, 0.0, 0.4506], ["Si", 0.6667, 0.1667, 0.4506], ["Si", 0.8333, 0.5, 0.4506], ["Si", 0.0, 0.8333, 0.4506], ["Si", 0.0, 0.3333, 0.4506], ["C", 1.0, 0.5, 0.4364], ["C", 0.1667, 0.8333, 0.4364], ["C", 0.0, 0.0, 0.4364], ["C", 0.1667, 0.3333, 0.4364], ["C", 0.3333, 0.6667, 0.4364], ["C", 0.3333, 0.1667, 0.4364], ["C", 0.5, 0.5, 0.4364], ["C", 0.6667, 0.8333, 0.4364], ["C", 0.5, 1.0, 0.4364], ["C", 0.6667, 0.3333, 0.4364], ["C", 0.8333, 0.6667, 0.4364], ["C", 0.8333, 0.1667, 0.4364], ["Si", 1.0, 0.5, 0.3935], ["Si", 0.1667, 0.8333, 0.3935], ["Si", 0.0, 0.0, 0.3935], ["Si", 0.1667, 0.3333, 0.3935], ["Si", 0.3333, 0.6667, 0.3935], ["Si", 0.3333, 0.1667, 0.3935], ["Si", 0.5, 0.5, 0.3935], ["Si", 0.6667, 0.8333, 0.3935], ["Si", 0.5, 1.0, 0.3935], ["Si", 0.6667, 0.3333, 0.3935], ["Si", 0.8333, 0.6667, 0.3935], ["Si", 0.8333, 0.1667, 0.3935], ["C", 0.1667, 0.6667, 0.3791], ["C", 0.3333, 0.0, 0.3791], ["C", 0.1667, 0.1667, 0.3791], ["C", 0.3333, 0.5, 0.3791], ["C", 0.5, 0.8333, 0.3791], ["C", 0.5, 0.3333, 0.3791], ["C", 0.6667, 0.6667, 0.3791], ["C", 0.8333, 0.0, 0.3791], ["C", 0.6667, 0.1667, 0.3791], ["C", 0.8333, 0.5, 0.3791], ["C", 0.0, 0.8333, 0.3791], ["C", 0.0, 0.3333, 0.3791], ["H", 0.1667, 0.6667, 0.3549], ["H", 0.3333, 0.0, 0.3549], ["H", 0.1667, 0.1667, 0.3549], ["H", 0.3333, 0.5, 0.3549], ["H", 0.5, 0.8333, 0.3549], ["H", 0.5, 0.3333, 0.3549], ["H", 0.6667, 0.6667, 0.3549], ["H", 0.8333, 0.0, 0.3549], ["H", 0.6667, 0.1667, 0.3549], ["H", 0.8333, 0.5, 0.3549], ["H", 0.0, 0.8333, 0.3549], ["H", 0.0, 0.3333, 0.3549], ["Si", 0.9976, 0.5048, 0.999], ["Si", 0.1653, 0.8337, 0.9988], ["Si", 0.9969, 0.0018, 0.9971], ["Si", 0.1638, 0.3349, 0.0012], ["Si", 0.3318, 0.6698, 0.0028], ["Si", 0.3292, 0.1649, 0.9993], ["Si", 0.4921, 0.5006, 0.9992], ["Si", 0.6627, 0.838, 0.9978], ["Si", 0.4987, 0.0045, 0.0015], ["Si", 0.6661, 0.3373, 0.9976], ["Si", 0.825, 0.6701, 0.9971], ["Si", 0.8323, 0.1748, 0.9978], ["C", 0.1626, 0.6683, 0.015], ["C", 0.3295, 0.0001, 0.0148], ["C", 0.1625, 0.1655, 0.0139], ["C", 0.3304, 0.501, 0.0155], ["C", 0.5006, 0.8375, 0.0151], ["C", 0.4978, 0.3344, 0.0129], ["C", 0.661, 0.6697, 0.0131], ["C", 0.8318, 0.0045, 0.0119], ["C", 0.6672, 0.1732, 0.014], ["C", 0.8302, 0.5048, 0.0128], ["C", 0.9958, 0.8344, 0.0122], ["C", 0.9973, 0.3376, 0.014], ["Si", 0.1653, 0.6668, 0.0572], ["Si", 0.3323, 0.9998, 0.0571], ["Si", 0.1654, 0.1656, 0.0567], ["Si", 0.3332, 0.4999, 0.0576], ["Si", 0.501, 0.8342, 0.0573], ["Si", 0.5, 0.3334, 0.0563], ["Si", 0.6658, 0.6674, 0.0563], ["Si", 0.8333, 0.0009, 0.0559], ["Si", 0.6674, 0.1686, 0.0567], ["Si", 0.8327, 0.5011, 0.0562], ["Si", 0.999, 0.8334, 0.0559], ["Si", 0.9991, 0.334, 0.0568], ["C", 0.1667, 0.5, 0.0713], ["C", 0.3333, 0.8333, 0.0713], ["C", 0.1667, 1.0, 0.0713], ["C", 0.3333, 0.3333, 0.0713], ["C", 0.5, 0.6667, 0.0713], ["C", 0.5, 0.1667, 0.0713], ["C", 0.6667, 0.5, 0.0713], ["C", 0.8333, 0.8333, 0.0713], ["C", 0.6667, 1.0, 0.0713], ["C", 0.8333, 0.3333, 0.0713], ["C", 0.0, 0.6667, 0.0713], ["C", 0.0, 0.1667, 0.0713], ["Si", 0.1667, 0.5, 0.1143], ["Si", 0.3333, 0.8333, 0.1143], ["Si", 0.1667, 1.0, 0.1143], ["Si", 0.3333, 0.3333, 0.1143], ["Si", 0.5, 0.6667, 0.1143], ["Si", 0.5, 0.1667, 0.1143], ["Si", 0.6667, 0.5, 0.1143], ["Si", 0.8333, 0.8333, 0.1143], ["Si", 0.6667, 1.0, 0.1143], ["Si", 0.8333, 0.3333, 0.1143], ["Si", 0.0, 0.6667, 0.1143], ["Si", 0.0, 0.1667, 0.1143], ["C", 0.1667, 0.6667, 0.1286], ["C", 0.3333, 0.0, 0.1286], ["C", 0.1667, 0.1667, 0.1286], ["C", 0.3333, 0.5, 0.1286], ["C", 0.5, 0.8333, 0.1286], ["C", 0.5, 0.3333, 0.1286], ["C", 0.6667, 0.6667, 0.1286], ["C", 0.8333, 0.0, 0.1286], ["C", 0.6667, 0.1667, 0.1286], ["C", 0.8333, 0.5, 0.1286], ["C", 0.0, 0.8333, 0.1286], ["C", 0.0, 0.3333, 0.1286], ["Si", 0.1667, 0.6667, 0.1715], ["Si", 0.3333, 0.0, 0.1715], ["Si", 0.1667, 0.1667, 0.1715], ["Si", 0.3333, 0.5, 0.1715], ["Si", 0.5, 0.8333, 0.1715], ["Si", 0.5, 0.3333, 0.1715], ["Si", 0.6667, 0.6667, 0.1715], ["Si", 0.8333, 0.0, 0.1715], ["Si", 0.6667, 0.1667, 0.1715], ["Si", 0.8333, 0.5, 0.1715], ["Si", 0.0, 0.8333, 0.1715], ["Si", 0.0, 0.3333, 0.1715], ["C", 1.0, 0.5, 0.1856], ["C", 0.1667, 0.8333, 0.1856], ["C", 0.0, 0.0, 0.1856], ["C", 0.1667, 0.3333, 0.1856], ["C", 0.3333, 0.6667, 0.1856], ["C", 0.3333, 0.1667, 0.1856], ["C", 0.5, 0.5, 0.1856], ["C", 0.6667, 0.8333, 0.1856], ["C", 0.5, 1.0, 0.1856], ["C", 0.6667, 0.3333, 0.1856], ["C", 0.8333, 0.6667, 0.1856], ["C", 0.8333, 0.1667, 0.1856], ["Si", 1.0, 0.5, 0.2286], ["Si", 0.1667, 0.8333, 0.2286], ["Si", 0.0, 0.0, 0.2286], ["Si", 0.1667, 0.3333, 0.2286], ["Si", 0.3333, 0.6667, 0.2286], ["Si", 0.3333, 0.1667, 0.2286], ["Si", 0.5, 0.5, 0.2286], ["Si", 0.6667, 0.8333, 0.2286], ["Si", 0.5, 1.0, 0.2286], ["Si", 0.6667, 0.3333, 0.2286], ["Si", 0.8333, 0.6667, 0.2286], ["Si", 0.8333, 0.1667, 0.2286], ["C", 0.1667, 0.6667, 0.2429], ["C", 0.3333, 0.0, 0.2429], ["C", 0.1667, 0.1667, 0.2429], ["C", 0.3333, 0.5, 0.2429], ["C", 0.5, 0.8333, 0.2429], ["C", 0.5, 0.3333, 0.2429], ["C", 0.6667, 0.6667, 0.2429], ["C", 0.8333, 0.0, 0.2429], ["C", 0.6667, 0.1667, 0.2429], ["C", 0.8333, 0.5, 0.2429], ["C", 0.0, 0.8333, 0.2429], ["C", 0.0, 0.3333, 0.2429], ["H", 0.1667, 0.6667, 0.2672], ["H", 0.3333, 0.0, 0.2672], ["H", 0.1667, 0.1667, 0.2672], ["H", 0.3333, 0.5, 0.2672], ["H", 0.5, 0.8333, 0.2672], ["H", 0.5, 0.3333, 0.2672], ["H", 0.6667, 0.6667, 0.2672], ["H", 0.8333, 0.0, 0.2672], ["H", 0.6667, 0.1667, 0.2672], ["H", 0.8333, 0.5, 0.2672], ["H", 0.0, 0.8333, 0.2672], ["H", 0.0, 0.3333, 0.2672], ["O", 0.3563, 0.6604, 0.6603], ["Sn", 0.7714, 0.8293, 0.8383], ["O", 0.9062, 0.2765, 0.7124], ["Sn", 0.5161, 0.8411, 0.6876], ["O", 0.3438, 0.497, 0.7784], ["Hf", 0.0114, 0.4954, 0.7037], ["O", 0.6423, 0.1468, 0.9109], ["O", 0.2031, 0.5326, 0.7175], ["O", 0.8132, 0.5037, 0.9073], ["O", 0.6397, 0.5816, 0.7696], ["O", 0.0227, 0.6566, 0.7309], ["O", 0.6225, 0.3512, 0.7446], ["Sn", 0.471, 0.6462, 0.8793], ["O", 0.1221, 0.6716, 0.8919], ["O", 0.3454, 0.1682, 0.6595], ["O", 0.4995, 0.866, 0.7948], ["Sn", 0.7052, 0.4212, 0.8304], ["Sn", 0.3304, 0.0037, 0.6857], ["O", 0.7811, 0.0286, 0.835], ["O", 0.9585, 0.5332, 0.8466], ["O", 0.3329, 0.6745, 0.9666], ["O", 0.5528, 0.6876, 0.8362], ["O", 0.9969, 0.9939, 0.9591], ["O", 0.4816, 0.0248, 0.8454], ["O", 0.7938, 0.4393, 0.7082], ["O", 0.5061, 0.6803, 0.7123], ["O", 0.909, 0.8798, 0.806], ["O", 0.2993, 0.4287, 0.8732], ["Hf", 0.3367, 0.2426, 0.8716], ["O", 0.2941, 0.0403, 0.8896], ["O", 0.4928, 0.4776, 0.6614], ["O", 0.7867, 0.6298, 0.8433], ["O", 0.0992, 0.8567, 0.7802], ["O", 0.7648, 0.9943, 0.9081], ["Hf", 0.3346, 0.4822, 0.6945], ["O", 0.8541, 0.6919, 0.6601], ["O", 0.4509, 0.3703, 0.9121], ["O", 0.1671, 0.3346, 0.965], ["O", 0.6641, 0.852, 0.9598], ["O", 0.7314, 0.2417, 0.8295], ["Hf", 0.8034, 0.5558, 0.7488], ["O", 0.0588, 0.3467, 0.8316], ["O", 0.5137, 0.1665, 0.7044], ["O", 0.6521, 0.0071, 0.7134], ["O", 0.6459, 0.6665, 0.9068], ["O", 0.015, 0.512, 0.6595], ["Sn", 0.0419, 0.6879, 0.8114], ["O", 0.262, 0.2189, 0.7693], ["Hf", 0.5307, 0.0745, 0.8001], ["Sn", 0.6777, 0.7874, 0.7475], ["Hf", 0.1871, 0.0146, 0.9305], ["O", 0.507, 0.013, 0.9655], ["O", 0.6807, 0.3552, 0.9598], ["Sn", 0.1535, 0.3346, 0.759], ["O", 0.3158, 0.1479, 0.9627], ["O", 0.3505, 0.61, 0.9157], ["O", 0.1791, 0.1848, 0.9098], ["Hf", 0.3724, 0.6699, 0.8066], ["O", 0.9999, 0.5142, 0.9614], ["O", 0.1697, 0.3359, 0.6602], ["O", 0.8587, 0.5337, 0.7918], ["O", 0.1632, 0.2799, 0.7156], ["Hf", 0.9399, 0.6911, 0.8793], ["O", 0.0, 0.3791, 0.7702], ["O", 0.0838, 0.4312, 0.9164], ["O", 0.8339, 0.1961, 0.9609], ["O", 0.4419, 0.4084, 0.7199], ["O", 0.0034, 0.1419, 0.7819], ["Hf", 0.6393, 0.4941, 0.932], ["O", 0.3488, 0.8627, 0.9182], ["Hf", 0.5818, 0.3729, 0.6939], ["O", 0.0084, 0.007, 0.659], ["O", 0.3848, 0.0167, 0.7678], ["Hf", 0.8983, 0.231, 0.804], ["Hf", 0.2294, 0.8336, 0.7492], ["O", 0.8786, 0.289, 0.8823], ["Hf", 0.0878, 0.4613, 0.8687], ["O", 0.1642, 0.9417, 0.7158], ["Hf", 0.5679, 0.9482, 0.93], ["Hf", 0.2788, 0.392, 0.9277], ["Hf", 0.6983, 0.1943, 0.7287], ["Hf", 0.9644, 0.8428, 0.6938], ["O", 0.9109, 0.9792, 0.7118], ["O", 0.3494, 0.8503, 0.7102], ["O", 0.0018, 0.8296, 0.9168], ["Sn", 0.8268, 0.8613, 0.9259], ["O", 0.8517, 0.1659, 0.6575], ["O", 0.542, 0.2914, 0.8003], ["O", 0.2059, 0.6873, 0.7866], ["O", 0.541, 0.3423, 0.8591], ["O", 0.4787, 0.9765, 0.6576], ["O", 0.2186, 0.1446, 0.8345], ["Hf", 0.9847, 0.1594, 0.6893], ["Hf", 0.8503, 0.3334, 0.9274], ["O", 0.1614, 0.8511, 0.6593], ["O", 0.6662, 0.8467, 0.6588], ["Hf", 0.3174, 0.8697, 0.8728], ["O", 0.8785, 0.8527, 0.8756], ["O", 0.8, 0.7064, 0.722], ["Sn", 0.4682, 0.3784, 0.7682], ["O", 0.7951, 0.6698, 0.96], ["O", 0.6654, 0.3414, 0.6565], ["O", 0.2865, 0.6627, 0.8483], ["O", 0.124, 0.8244, 0.8464], ["Hf", 0.1117, 0.0446, 0.7985], ["O", 0.7101, 0.153, 0.7727], ["Hf", 0.696, 0.0973, 0.8687], ["O", 0.5245, 0.8665, 0.8812], ["O", 0.479, 0.4912, 0.9621], ["O", 0.1694, 0.8283, 0.9617], ["Hf", 0.1917, 0.6589, 0.9355]]}, "structure_after_r2scan": {"lattice_angstrom": [[9.228, 5.328, 0.0], [-9.228, 5.328, 0.0], [0.0, 0.0, 44.053]], "sites_fractional": [["Si", 0.0014, 0.4967, 0.6219], ["Si", 0.1679, 0.833, 0.6226], ["Si", 0.002, 0.9944, 0.6214], ["Si", 0.1662, 0.3291, 0.622], ["Si", 0.3353, 0.6612, 0.6231], ["Si", 0.3365, 0.1655, 0.6228], ["Si", 0.5034, 0.4949, 0.6235], ["Si", 0.6676, 0.8317, 0.6231], ["Si", 0.5, 0.9963, 0.6213], ["Si", 0.6695, 0.3334, 0.6226], ["Si", 0.8387, 0.6652, 0.6211], ["Si", 0.838, 0.1623, 0.6224], ["C", 0.1696, 0.6657, 0.6095], ["C", 0.3346, 0.9985, 0.6083], ["C", 0.1684, 0.1639, 0.6085], ["C", 0.3354, 0.4959, 0.6091], ["C", 0.4999, 0.8297, 0.6084], ["C", 0.5017, 0.3308, 0.6081], ["C", 0.6681, 0.6641, 0.6093], ["C", 0.8349, 0.9953, 0.6079], ["C", 0.669, 0.164, 0.6095], ["C", 0.8359, 0.4975, 0.6077], ["C", 0.0035, 0.8316, 0.607], ["C", 0.0017, 0.3311, 0.6078], ["Si", 0.1673, 0.6669, 0.5655], ["Si", 0.3333, 0.9998, 0.5651], ["Si", 0.167, 0.1663, 0.5652], ["Si", 0.3338, 0.4992, 0.5654], ["Si", 0.4997, 0.8325, 0.5651], ["Si", 0.5001, 0.3331, 0.5652], ["Si", 0.6666, 0.6661, 0.5656], ["Si", 0.8335, 0.9988, 0.5651], ["Si", 0.6672, 0.1664, 0.5655], ["Si", 0.8337, 0.4994, 0.5649], ["Si", 0.0008, 0.8332, 0.5646], ["Si", 0.0002, 0.3329, 0.565], ["C", 0.1667, 0.5, 0.5508], ["C", 0.3333, 0.8333, 0.5508], ["C", 0.1667, 1.0, 0.5508], ["C", 0.3333, 0.3333, 0.5508], ["C", 0.5, 0.6667, 0.5508], ["C", 0.5, 0.1667, 0.5508], ["C", 0.6667, 0.5, 0.5508], ["C", 0.8333, 0.8333, 0.5508], ["C", 0.6667, 1.0, 0.5508], ["C", 0.8333, 0.3333, 0.5508], ["C", 0.0, 0.6667, 0.5508], ["C", 0.0, 0.1667, 0.5508], ["Si", 0.1667, 0.5, 0.5078], ["Si", 0.3333, 0.8333, 0.5078], ["Si", 0.1667, 1.0, 0.5078], ["Si", 0.3333, 0.3333, 0.5078], ["Si", 0.5, 0.6667, 0.5078], ["Si", 0.5, 0.1667, 0.5078], ["Si", 0.6667, 0.5, 0.5078], ["Si", 0.8333, 0.8333, 0.5078], ["Si", 0.6667, 1.0, 0.5078], ["Si", 0.8333, 0.3333, 0.5078], ["Si", 0.0, 0.6667, 0.5078], ["Si", 0.0, 0.1667, 0.5078], ["C", 0.1667, 0.6667, 0.4935], ["C", 0.3333, 0.0, 0.4935], ["C", 0.1667, 0.1667, 0.4935], ["C", 0.3333, 0.5, 0.4935], ["C", 0.5, 0.8333, 0.4935], ["C", 0.5, 0.3333, 0.4935], ["C", 0.6667, 0.6667, 0.4935], ["C", 0.8333, 0.0, 0.4935], ["C", 0.6667, 0.1667, 0.4935], ["C", 0.8333, 0.5, 0.4935], ["C", 0.0, 0.8333, 0.4935], ["C", 0.0, 0.3333, 0.4935], ["Si", 0.1667, 0.6667, 0.4506], ["Si", 0.3333, 0.0, 0.4506], ["Si", 0.1667, 0.1667, 0.4506], ["Si", 0.3333, 0.5, 0.4506], ["Si", 0.5, 0.8333, 0.4506], ["Si", 0.5, 0.3333, 0.4506], ["Si", 0.6667, 0.6667, 0.4506], ["Si", 0.8333, 0.0, 0.4506], ["Si", 0.6667, 0.1667, 0.4506], ["Si", 0.8333, 0.5, 0.4506], ["Si", 0.0, 0.8333, 0.4506], ["Si", 0.0, 0.3333, 0.4506], ["C", 1.0, 0.5, 0.4364], ["C", 0.1667, 0.8333, 0.4364], ["C", 0.0, 0.0, 0.4364], ["C", 0.1667, 0.3333, 0.4364], ["C", 0.3333, 0.6667, 0.4364], ["C", 0.3333, 0.1667, 0.4364], ["C", 0.5, 0.5, 0.4364], ["C", 0.6667, 0.8333, 0.4364], ["C", 0.5, 1.0, 0.4364], ["C", 0.6667, 0.3333, 0.4364], ["C", 0.8333, 0.6667, 0.4364], ["C", 0.8333, 0.1667, 0.4364], ["Si", 1.0, 0.5, 0.3935], ["Si", 0.1667, 0.8333, 0.3935], ["Si", 0.0, 0.0, 0.3935], ["Si", 0.1667, 0.3333, 0.3935], ["Si", 0.3333, 0.6667, 0.3935], ["Si", 0.3333, 0.1667, 0.3935], ["Si", 0.5, 0.5, 0.3935], ["Si", 0.6667, 0.8333, 0.3935], ["Si", 0.5, 1.0, 0.3935], ["Si", 0.6667, 0.3333, 0.3935], ["Si", 0.8333, 0.6667, 0.3935], ["Si", 0.8333, 0.1667, 0.3935], ["C", 0.1667, 0.6667, 0.3791], ["C", 0.3333, 0.0, 0.3791], ["C", 0.1667, 0.1667, 0.3791], ["C", 0.3333, 0.5, 0.3791], ["C", 0.5, 0.8333, 0.3791], ["C", 0.5, 0.3333, 0.3791], ["C", 0.6667, 0.6667, 0.3791], ["C", 0.8333, 0.0, 0.3791], ["C", 0.6667, 0.1667, 0.3791], ["C", 0.8333, 0.5, 0.3791], ["C", 0.0, 0.8333, 0.3791], ["C", 0.0, 0.3333, 0.3791], ["H", 0.1667, 0.6667, 0.3549], ["H", 0.3333, 0.0, 0.3549], ["H", 0.1667, 0.1667, 0.3549], ["H", 0.3333, 0.5, 0.3549], ["H", 0.5, 0.8333, 0.3549], ["H", 0.5, 0.3333, 0.3549], ["H", 0.6667, 0.6667, 0.3549], ["H", 0.8333, 0.0, 0.3549], ["H", 0.6667, 0.1667, 0.3549], ["H", 0.8333, 0.5, 0.3549], ["H", 0.0, 0.8333, 0.3549], ["H", 0.0, 0.3333, 0.3549], ["Si", 0.9993, 0.5048, 0.9997], ["Si", 0.1668, 0.8343, 0.9995], ["Si", 0.9992, 0.0025, 0.9977], ["Si", 0.1658, 0.3352, 0.0014], ["Si", 0.3326, 0.6688, 0.003], ["Si", 0.3308, 0.1656, 0.0001], ["Si", 0.494, 0.5013, 1.0], ["Si", 0.6639, 0.8384, 0.9983], ["Si", 0.5, 0.0046, 0.0019], ["Si", 0.6679, 0.3377, 0.9984], ["Si", 0.8274, 0.6713, 0.9981], ["Si", 0.8336, 0.1745, 0.9985], ["C", 0.1643, 0.6686, 0.0149], ["C", 0.3312, 0.0006, 0.0148], ["C", 0.1641, 0.1663, 0.014], ["C", 0.3318, 0.5012, 0.0156], ["C", 0.5007, 0.837, 0.0149], ["C", 0.4995, 0.335, 0.0129], ["C", 0.6626, 0.6704, 0.0132], ["C", 0.8332, 0.0045, 0.0118], ["C", 0.6681, 0.1728, 0.0141], ["C", 0.832, 0.5054, 0.0128], ["C", 0.9978, 0.8352, 0.0123], ["C", 0.999, 0.3375, 0.0139], ["Si", 0.1657, 0.6668, 0.0573], ["Si", 0.3326, 0.9998, 0.0572], ["Si", 0.1657, 0.1657, 0.0569], ["Si", 0.3334, 0.5, 0.0577], ["Si", 0.5009, 0.8339, 0.0574], ["Si", 0.5002, 0.3334, 0.0565], ["Si", 0.6659, 0.6675, 0.0565], ["Si", 0.8336, 0.001, 0.0561], ["Si", 0.6674, 0.1685, 0.0569], ["Si", 0.8331, 0.5012, 0.0564], ["Si", 0.9995, 0.8335, 0.0562], ["Si", 0.9995, 0.334, 0.0569], ["C", 0.1667, 0.5, 0.0713], ["C", 0.3333, 0.8333, 0.0713], ["C", 0.1667, 1.0, 0.0713], ["C", 0.3333, 0.3333, 0.0713], ["C", 0.5, 0.6667, 0.0713], ["C", 0.5, 0.1667, 0.0713], ["C", 0.6667, 0.5, 0.0713], ["C", 0.8333, 0.8333, 0.0713], ["C", 0.6667, 1.0, 0.0713], ["C", 0.8333, 0.3333, 0.0713], ["C", 0.0, 0.6667, 0.0713], ["C", 0.0, 0.1667, 0.0713], ["Si", 0.1667, 0.5, 0.1143], ["Si", 0.3333, 0.8333, 0.1143], ["Si", 0.1667, 1.0, 0.1143], ["Si", 0.3333, 0.3333, 0.1143], ["Si", 0.5, 0.6667, 0.1143], ["Si", 0.5, 0.1667, 0.1143], ["Si", 0.6667, 0.5, 0.1143], ["Si", 0.8333, 0.8333, 0.1143], ["Si", 0.6667, 1.0, 0.1143], ["Si", 0.8333, 0.3333, 0.1143], ["Si", 0.0, 0.6667, 0.1143], ["Si", 0.0, 0.1667, 0.1143], ["C", 0.1667, 0.6667, 0.1286], ["C", 0.3333, 0.0, 0.1286], ["C", 0.1667, 0.1667, 0.1286], ["C", 0.3333, 0.5, 0.1286], ["C", 0.5, 0.8333, 0.1286], ["C", 0.5, 0.3333, 0.1286], ["C", 0.6667, 0.6667, 0.1286], ["C", 0.8333, 0.0, 0.1286], ["C", 0.6667, 0.1667, 0.1286], ["C", 0.8333, 0.5, 0.1286], ["C", 0.0, 0.8333, 0.1286], ["C", 0.0, 0.3333, 0.1286], ["Si", 0.1667, 0.6667, 0.1715], ["Si", 0.3333, 0.0, 0.1715], ["Si", 0.1667, 0.1667, 0.1715], ["Si", 0.3333, 0.5, 0.1715], ["Si", 0.5, 0.8333, 0.1715], ["Si", 0.5, 0.3333, 0.1715], ["Si", 0.6667, 0.6667, 0.1715], ["Si", 0.8333, 0.0, 0.1715], ["Si", 0.6667, 0.1667, 0.1715], ["Si", 0.8333, 0.5, 0.1715], ["Si", 0.0, 0.8333, 0.1715], ["Si", 0.0, 0.3333, 0.1715], ["C", 1.0, 0.5, 0.1856], ["C", 0.1667, 0.8333, 0.1856], ["C", 0.0, 0.0, 0.1856], ["C", 0.1667, 0.3333, 0.1856], ["C", 0.3333, 0.6667, 0.1856], ["C", 0.3333, 0.1667, 0.1856], ["C", 0.5, 0.5, 0.1856], ["C", 0.6667, 0.8333, 0.1856], ["C", 0.5, 1.0, 0.1856], ["C", 0.6667, 0.3333, 0.1856], ["C", 0.8333, 0.6667, 0.1856], ["C", 0.8333, 0.1667, 0.1856], ["Si", 1.0, 0.5, 0.2286], ["Si", 0.1667, 0.8333, 0.2286], ["Si", 0.0, 0.0, 0.2286], ["Si", 0.1667, 0.3333, 0.2286], ["Si", 0.3333, 0.6667, 0.2286], ["Si", 0.3333, 0.1667, 0.2286], ["Si", 0.5, 0.5, 0.2286], ["Si", 0.6667, 0.8333, 0.2286], ["Si", 0.5, 1.0, 0.2286], ["Si", 0.6667, 0.3333, 0.2286], ["Si", 0.8333, 0.6667, 0.2286], ["Si", 0.8333, 0.1667, 0.2286], ["C", 0.1667, 0.6667, 0.2429], ["C", 0.3333, 0.0, 0.2429], ["C", 0.1667, 0.1667, 0.2429], ["C", 0.3333, 0.5, 0.2429], ["C", 0.5, 0.8333, 0.2429], ["C", 0.5, 0.3333, 0.2429], ["C", 0.6667, 0.6667, 0.2429], ["C", 0.8333, 0.0, 0.2429], ["C", 0.6667, 0.1667, 0.2429], ["C", 0.8333, 0.5, 0.2429], ["C", 0.0, 0.8333, 0.2429], ["C", 0.0, 0.3333, 0.2429], ["H", 0.1667, 0.6667, 0.2672], ["H", 0.3333, 0.0, 0.2672], ["H", 0.1667, 0.1667, 0.2672], ["H", 0.3333, 0.5, 0.2672], ["H", 0.5, 0.8333, 0.2672], ["H", 0.5, 0.3333, 0.2672], ["H", 0.6667, 0.6667, 0.2672], ["H", 0.8333, 0.0, 0.2672], ["H", 0.6667, 0.1667, 0.2672], ["H", 0.8333, 0.5, 0.2672], ["H", 0.0, 0.8333, 0.2672], ["H", 0.0, 0.3333, 0.2672], ["O", 0.345, 0.6513, 0.6613], ["Sn", 0.7971, 0.8412, 0.8351], ["O", 0.9134, 0.2423, 0.7138], ["Sn", 0.4998, 0.83, 0.6861], ["O", 0.3604, 0.5245, 0.7787], ["Hf", 0.0127, 0.4675, 0.7018], ["O", 0.6512, 0.1492, 0.9101], ["O", 0.2037, 0.5066, 0.7192], ["O", 0.8215, 0.5094, 0.9077], ["O", 0.6797, 0.6564, 0.7656], ["O", 0.0338, 0.6596, 0.7182], ["O", 0.6381, 0.4028, 0.7469], ["Sn", 0.4815, 0.6587, 0.8777], ["O", 0.1283, 0.6735, 0.8916], ["O", 0.342, 0.1663, 0.6604], ["O", 0.4788, 0.8864, 0.787], ["Sn", 0.7164, 0.42, 0.8311], ["Sn", 0.3438, 0.0193, 0.6876], ["O", 0.8016, 0.0348, 0.8328], ["O", 0.9541, 0.5318, 0.848], ["O", 0.3311, 0.6669, 0.9664], ["O", 0.5706, 0.7131, 0.834], ["O", 0.001, 0.9947, 0.9592], ["O", 0.4706, 0.0198, 0.8424], ["O", 0.8074, 0.4032, 0.7158], ["O", 0.5014, 0.6726, 0.7107], ["O", 0.9717, 0.8967, 0.8098], ["O", 0.3134, 0.4386, 0.8727], ["Hf", 0.353, 0.2547, 0.874], ["O", 0.3022, 0.0482, 0.8896], ["O", 0.4983, 0.4809, 0.6616], ["O", 0.8089, 0.6441, 0.8378], ["O", 0.0189, 0.7656, 0.7679], ["O", 0.7737, 0.9969, 0.9082], ["Hf", 0.3309, 0.4588, 0.6909], ["O", 0.8619, 0.6768, 0.6576], ["O", 0.4595, 0.3756, 0.9129], ["O", 0.1727, 0.3365, 0.965], ["O", 0.6658, 0.8529, 0.9599], ["O", 0.7275, 0.2319, 0.8291], ["Hf", 0.8443, 0.57, 0.7491], ["O", 0.0573, 0.3553, 0.8309], ["O", 0.5319, 0.1757, 0.7089], ["O", 0.6596, 0.9607, 0.7181], ["O", 0.6513, 0.6699, 0.9074], ["O", 0.008, 0.4937, 0.6591], ["Sn", 0.0179, 0.6939, 0.8126], ["O", 0.2855, 0.257, 0.7693], ["Hf", 0.517, 0.0902, 0.8008], ["Sn", 0.6996, 0.7777, 0.7283], ["Hf", 0.1916, 0.0217, 0.931], ["O", 0.5099, 0.0107, 0.9656], ["O", 0.6848, 0.3573, 0.9602], ["Sn", 0.1595, 0.3427, 0.7555], ["O", 0.3188, 0.1487, 0.9632], ["O", 0.3627, 0.623, 0.9145], ["O", 0.192, 0.1964, 0.9102], ["Hf", 0.3795, 0.6935, 0.8053], ["O", 0.0024, 0.5136, 0.9616], ["O", 0.1629, 0.322, 0.6601], ["O", 0.8487, 0.5087, 0.7926], ["O", 0.1652, 0.2541, 0.7141], ["Hf", 0.9441, 0.6919, 0.8805], ["O", 0.0035, 0.3823, 0.7674], ["O", 0.0938, 0.4382, 0.9166], ["O", 0.8359, 0.1965, 0.9612], ["O", 0.4472, 0.4116, 0.7191], ["O", 0.0221, 0.1537, 0.7827], ["Hf", 0.6465, 0.4971, 0.9334], ["O", 0.3525, 0.8688, 0.9184], ["Hf", 0.6148, 0.4056, 0.6972], ["O", 0.0079, 0.9863, 0.6595], ["O", 0.3037, 0.0076, 0.7807], ["Hf", 0.9052, 0.2371, 0.803], ["Hf", 0.2207, 0.8327, 0.7512], ["O", 0.892, 0.2906, 0.8827], ["Hf", 0.0966, 0.4686, 0.8692], ["O", 0.1754, 0.9514, 0.7169], ["Hf", 0.5721, 0.9504, 0.9304], ["Hf", 0.2913, 0.4065, 0.9291], ["Hf", 0.707, 0.1704, 0.7276], ["Hf", 0.985, 0.8077, 0.6898], ["O", 0.8974, 0.9256, 0.7126], ["O", 0.3608, 0.8632, 0.7139], ["O", 0.0071, 0.8322, 0.9166], ["Sn", 0.829, 0.8602, 0.9272], ["O", 0.8575, 0.1555, 0.6589], ["O", 0.5422, 0.3107, 0.8005], ["O", 0.1964, 0.6942, 0.7892], ["O", 0.5625, 0.3545, 0.8612], ["O", 0.4831, 0.9814, 0.6598], ["O", 0.2425, 0.1723, 0.8348], ["Hf", 0.988, 0.1315, 0.6884], ["Hf", 0.8593, 0.3372, 0.9289], ["O", 0.1679, 0.8482, 0.6608], ["O", 0.6601, 0.8379, 0.6602], ["Hf", 0.3205, 0.8743, 0.873], ["O", 0.8777, 0.8477, 0.875], ["O", 0.7731, 0.6421, 0.7112], ["Sn", 0.4879, 0.4253, 0.7686], ["O", 0.7993, 0.6733, 0.9604], ["O", 0.6711, 0.3467, 0.6592], ["O", 0.3015, 0.6708, 0.8481], ["O", 0.1307, 0.8235, 0.8467], ["Hf", 0.1581, 0.0787, 0.7982], ["O", 0.7001, 0.1595, 0.7718], ["Hf", 0.7178, 0.1005, 0.8702], ["O", 0.5335, 0.8782, 0.8807], ["O", 0.484, 0.4947, 0.9625], ["O", 0.1715, 0.8283, 0.962], ["Hf", 0.1957, 0.6666, 0.9364]]}, "definitions": "The barrier for holes is the channel's valence edge less the insulator's, and that for electrons is the insulator's conduction edge less the channel's. By our own rule, the glass's valence edge passes over one filled level for every 20 anions, which in oxides usually puts it 0.2 to 0.7 eV under the highest, and with nitrogen can put it further. Its conduction edge passes over up to as many empty levels that are spread over fewer than ten atoms.", "run_times": ["r²SCAN and HSE06 on the channel's crystal (8 atoms): 8 s on 16 vCPUs (Intel Xeon).", "melt, quench and vibrations of the glass with PET-MAD, 6 runs (102 atoms): 1,607 to 2,035 s each on 4 vCPUs (AMD EPYC).", "r²SCAN relaxation of the glass in the DFT code, 6 runs (102 atoms): 215 to 489 s each on 16 vCPUs (AMD EPYC, Intel Xeon).", "levels of the glass in the DFT code, once with HSE06 and twice with dielectric-dependent PBE0, 6 runs (102 atoms): 404 to 1,233 s each on 16 vCPUs (AMD EPYC, Intel Xeon).", "melt and quench of the insulator on the channel with PET-MAD, 10 runs (279 atoms): 1,294 to 2,071 s each on 16 vCPUs (AMD EPYC).", "r²SCAN relaxation of the stack in the DFT code, 10 runs (375 atoms): 292 to 770 s each on 16 vCPUs (AMD EPYC, Intel Xeon)."]}